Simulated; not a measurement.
{"formula": "ScPt2Zn2Ga2", "space_group": "R-3m", "property": "plasma frequency and Fermi velocity", "method": {"name": "r²SCAN", "program": "The DFT code and BoltzTraP2 26.3.1", "known_error": "In our tests on 28 metals, its plasma frequencies missed the measured ones by 13% in the median and were mostly too high, most of all in the magnets Fe and FeSn, at 1.7 and 2.6 times the measured."}, "notes": ["BoltzTraP2 interpolated the bands from 213 irreducible k-points. The sums over the Fermi surface are at 300 K, without spin–orbit coupling. The plasma frequency is Drude's, unscreened. All electrons are taken to have one mean free path λ, which isn't calculated. Correlations that make electrons heavier are left out."], "values": {"plasma_frequency_eV": 5.54, "rms_fermi_velocity_1e5_m_per_s": 6.32, "resistivity_times_mean_free_path_1e-16_ohm_m2": 11.3, "lowest_plasma_frequency_eV": 3.45, "highest_plasma_frequency_eV": 6.33, "resistivity_times_mean_free_path_along_best_axis_1e-16_ohm_m2": 8.87, "resistivity_times_mean_free_path_along_worst_axis_1e-16_ohm_m2": 25.5}, "structure": {"cell": {"a": 4.356, "c": 20.785}, "sites": [["Sc", "3a", 0, 0, 0], ["Pt", "6c", 0, 0, 0.2538], ["Zn", "6c", 0, 0, 0.3919], ["Ga", "6c", 0, 0, 0.1327]], "relaxed_in": "r²SCAN", "starting_structure": "a calculated one from the Alexandria database"}, "ground_state": {"method": "r²SCAN", "program": "dft", "energy_above_hull_meV_per_atom": 58, "magnetic_order": "none"}, "notes_on_the_results": {"notes": ["The plasma frequency is 6.33 eV in the ab plane and 3.45 along c, with a root mean square of 5.54. On their own k-mesh, these sums have 0.48 states per eV and atom at the Fermi level.", "The resistivity times λ is 8.87 × 10⁻¹⁶ Ω m² in the ab plane and 25.5 along c, with a harmonic mean of 11.3."]}, "run_times": {"this_property": ["r²SCAN single point with band energies, 2 runs (7 atoms, 500 k-points): 19 s (bands at 98 k-points) and 21 s (bands at 213 k-points) on 4 vCPUs (AMD EPYC).", "r²SCAN single point with band energies (7 atoms, 500 k-points, bands at 320 k-points): 8 s on 16 vCPUs (AMD EPYC).", "BoltzTraP2, band interpolation and Boltzmann transport, 2 runs (7 atoms, 5 bands): 10 s (98 irreducible k-points) and 10 s (213 irreducible k-points) on 4 vCPUs (AMD EPYC).", "Together these used 6.1 vCPU-minutes."]}}